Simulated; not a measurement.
{"formula": "Ag2S", "space_group": "Cmcm", "property": "Seebeck coefficient against doping and temperature", "of": {"carriers": "holes"}, "method": {"name": "Boltzmann equation at a constant relaxation time, on HSE06's bands with spin–orbit coupling, as our own script fitted them to its levels and r²SCAN's", "program": "The DFT code and BoltzTraP2 26.3.1", "known_error": "In our only tests with gaps over 1 eV in r²SCAN, on three oxides and TiCoSb, whose gaps reach 2.2 eV, it fell short of all 14 measured coefficients, typically by a third."}, "notes": ["BoltzTraP2 interpolated the bands from 504 k-points that symmetry leaves distinct, and misses further points near the edges by about 2 meV.", "Each mass is that of one parabolic band with as many holes and the same conductivity or Seebeck coefficient.", "The values without an axis are for grains of all orientations side by side.", "While one sign of carrier conducts, the coefficient depends on how the relaxation time changes with energy, and not on its length. The second set of values has scattering in proportion to the density of states, which in doped crystals missed measurements by more, nearly always falling short, and sometimes had the wrong sign.", "Doping only moves the Fermi level in the static crystal's bands, which is crude at 10²¹ per cm³. Phonon drag and polarons are left out, and whether the crystal can be so doped or so heated isn't calculated.", "The remaining notes are on the crystal's structure and ground state.", "r²SCAN puts Cu's and Ag's filled d levels too high, so such a compound's gap is typically 0.6 to 1.1 eV too narrow, and can close."], "caution": "Some of these results are doubtful; see the notes after them.", "values": {"net_doping_per_cm3": [1e+18, 1e+19, 1e+20, 1e+21], "seebeck_coefficient_microvolt_per_K": {"300 K": [622, 424, 231, 84], "600 K": [716, 518, 322, 145], "900 K": [770, 572, 375, 187]}, "seebeck_coefficient_with_scattering_by_density_of_states_microvolt_per_K": {"300 K": [577, 380, 188, 32], "600 K": [657, 459, 262, 85], "900 K": [709, 511, 314, 128]}, "seebeck_coefficient_by_axis_microvolt_per_K": {"a": {"300 K": [630, 432, 239, 93], "600 K": [730, 532, 336, 158], "900 K": [786, 587, 390, 202]}, "b": {"300 K": [619, 421, 228, 80], "600 K": [711, 512, 316, 138], "900 K": [761, 563, 366, 177]}, "c": {"300 K": [626, 428, 235, 88], "600 K": [727, 529, 334, 160], "900 K": [801, 603, 407, 226]}}, "conductivity_over_relaxation_time_1e18_per_ohm_m_s": {"300 K": [0.049, 0.48, 4.8, 42], "600 K": [0.042, 0.42, 4.1, 37], "900 K": [0.036, 0.36, 3.5, 32]}, "conductivity_over_relaxation_time_by_axis_1e18_per_ohm_m_s": {"a": {"300 K": [0.03, 0.3, 3.0, 29], "600 K": [0.028, 0.28, 2.8, 27], "900 K": [0.026, 0.26, 2.6, 24]}, "b": {"300 K": [0.11, 1.1, 10, 88], "600 K": [0.088, 0.88, 8.7, 75], "900 K": [0.072, 0.72, 7.1, 64]}, "c": {"300 K": [0.01, 0.1, 1.0, 9.5], "600 K": [0.0093, 0.093, 0.92, 8.6], "900 K": [0.0087, 0.087, 0.86, 8.3]}}, "fermi_level_below_the_valence_band_top_eV": {"300 K": [-0.13, -0.07, 0.0, 0.11], "600 K": [-0.31, -0.19, -0.07, 0.09], "900 K": [-0.52, -0.34, -0.16, 0.05]}, "conductivity_mass_in_electron_masses": {"300 K": [0.58, 0.58, 0.59, 0.67], "600 K": [0.67, 0.67, 0.68, 0.76], "900 K": [0.79, 0.79, 0.8, 0.88]}, "seebeck_mass_in_electron_masses": {"300 K": [2.7, 2.7, 2.7, 2.9], "600 K": [2.8, 2.8, 2.8, 2.9], "900 K": [2.8, 2.8, 2.9, 2.9]}, "highest_power_factor_over_relaxation_time_1e10_W_per_m_K2_s": {"300 K": 31, "600 K": 78, "900 K": 110}, "doping_at_that_power_factor_per_cm3": {"300 K": 4e+20, "600 K": 9e+20, "900 K": 1e+21}, "seebeck_coefficient_at_that_power_factor_microvolt_per_K": {"300 K": 131, "600 K": 152, "900 K": 187}, "gap_of_these_bands_eV": 2.09}, "structure": {"cell": {"a": 4.761, "b": 6.962, "c": 7.379}, "sites": [["Ag", "4a", 0, 0, 0], ["Ag", "4c", 0, 0.3869, 0.25], ["S", "4c", 0, 0.775, 0.25]], "relaxed_in": "r²SCAN", "starting_structure": "a calculated one from the Materials Project"}, "ground_state": {"method": "r²SCAN", "program": "dft", "energy_above_hull_meV_per_atom": 0, "magnetic_order": "none"}, "notes_on_the_results": {"notes": ["The bands are r²SCAN's, corrected by a fit to HSE06's own levels at 77 k-points. Near the edges the fit misses a point that is left out of it by about 11 meV, on average.", "The bands have a gap of 2.09 eV, against a gap of 1.48 eV in r²SCAN with spin–orbit coupling.", "Within 0.3 eV of their top, the valence bands have maxima at the zone-boundary point k = (0.5, 0.5, 0) (2 valleys), at a point near k = (0.08, 0, 0.5) (2 valleys, 0.14 eV lower) and at Γ (one valley, 0.15 eV lower). Here k is in the reciprocal axes of the conventional cell. Valleys with a barrier of under 15 meV between them count as one.", "The highest power factor is sought among the dopings of 10¹⁷ to 10²¹ per cm³ that give the coefficient the carriers' own sign, and leave the Fermi level within 0.5 eV of the gap. At 900 K it is still rising at one of those limits.", "The remaining notes are on the crystal's structure and ground state.", "The crystal's relaxation began in space group P2_1/c with 12 atoms in the primitive cell, and ended within 0.03 Å of the higher symmetry of space group Cmcm.", "Only estimates put some other structures of this formula higher, so one may still be lower. They rest partly on a stored DFT result in the DFT code's r²SCAN+rVV10, shifted by a fit to the scale of the DFT code's r²SCAN, and partly on a structure that a learned potential relaxed, and DFT didn't."]}, "run_times": {"this_property": ["r²SCAN+SOC single point with band energies, 5 runs (6 atoms, 96 k-points): from 12 s (bands at 75 k-points) to 18 s (bands at 127 k-points) on 16 vCPUs (AMD EPYC), summing to 76 s.", "r²SCAN+SOC single point with band energies, 3 runs (6 atoms, 96 k-points): from 14 s (bands at 12 k-points) to 19 s (bands at 27 k-points) on 4 vCPUs (AMD EPYC), summing to 48 s.", "Gaussian-process model of a hybrid's correction to the bands, 4 runs: 2 to 3 s each on 4 vCPUs (AMD EPYC), summing to 9 s.", "HSE06+SOC single point with band energies, 3 runs (6 atoms, 32 k-points, light settings): from 53 s (bands at 20 k-points) to 60 s (bands at 25 k-points) on 16 vCPUs (AMD EPYC), summing to 2.8 min.", "BoltzTraP2, band interpolation and Boltzmann transport (6 atoms, 6 bands, 504 irreducible k-points): 8 s on 4 vCPUs (AMD EPYC).", "BoltzTraP2, band interpolation and search for valleys (6 atoms, 6 bands, 504 irreducible k-points): 6 s on 4 vCPUs (AMD EPYC).", "Together these used 69 vCPU-minutes."]}}